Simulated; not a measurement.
{"formula": "BaY2O4", "space_group": "Pnma", "property": "elastic stiffness", "method": {"name": "r²SCAN, from the stresses under strains of about 1% with the atoms relaxed, at 0 K", "program": "dft", "known_error": "In our tests of r²SCAN on semiconductors and insulators without moments, the bulk modulus was typically 6% from the measured one (167 crystals), and the shear modulus 4%, mostly too high (57)."}, "notes": ["The constants are the independent ones, in Voigt's notation, with x along a and y in the plane of a and b.", "The first three moduli are a polycrystal's, as Hill's means of Reuss's and Voigt's bounds, and they give the sound speeds and the Debye temperature. The hydrostatic bulk modulus is a single crystal's, in the limit of zero pressure. The minimum conductivity is Cahill's estimate of what vibrations alone would carry in the same solid fully disordered, at high temperature, and isn't the crystal's.", "An elastically stable crystal can still have unstable vibrations.", "The remaining notes are on the crystal's structure and ground state.", "The gap in r²SCAN is typically 20 to 30% too narrow, by our tests."], "caution": "The crystal's structure or ground state is in some doubt; see the notes after the results.", "structure": {"cell": {"a": 10.412, "b": 3.455, "c": 12.126}, "sites": [["Ba", "4c", 0.2468, 0.25, 0.149], ["Y", "4c", 0.0736, 0.25, 0.3888], ["Y", "4c", 0.078, 0.25, 0.8911], ["O", "4c", 0.0709, 0.25, 0.5742], ["O", "4c", 0.2906, 0.25, 0.8406], ["O", "4c", 0.384, 0.25, 0.5183], ["O", "4c", 0.4814, 0.25, 0.283]], "relaxed_in": "r²SCAN", "starting_structure": "a calculated one from the Materials Project"}, "values": {"bulk_modulus_GPa": 125, "shear_modulus_GPa": 63.6, "young_modulus_GPa": 163, "poisson_ratio": 0.28, "elastically_stable": true, "elastic_constants_GPa": {"C11": 191, "C12": 70.6, "C13": 79.4, "C22": 262, "C23": 86.1, "C33": 205, "C44": 62.0, "C55": 61.7, "C66": 56.6}, "density_g_per_cm3": 5.77, "hydrostatic_bulk_modulus_GPa": 123, "bulk_modulus_bounds_GPa": [123, 126], "shear_modulus_bounds_GPa": [63.0, 64.2], "universal_anisotropy_index": 0.11, "bulk_over_shear_modulus": 1.96, "young_moduli_along_x_y_z_GPa": [155, 217, 159], "linear_compressibilities_along_x_y_z_per_TPa": [3.35, 2.02, 2.73], "longitudinal_sound_speed_km_per_s": 6.02, "transverse_sound_speed_km_per_s": 3.32, "mean_sound_speed_km_per_s": 3.7, "debye_temperature_K": 441, "minimum_lattice_thermal_conductivity_W_per_m_K": 1.1}, "measured": ["Measured: Young's modulus 108 GPa (orthorhombic)."], "ground_state": {"method": "r²SCAN", "program": "dft", "energy_above_hull_meV_per_atom": 0, "magnetic_order": "none"}, "notes_on_the_results": {"notes": ["The remaining notes are on the crystal's structure and ground state.", "Learned potentials relaxed some other structures of this formula and put them higher, and DFT didn't calculate them, so one may still be lower."]}, "run_times": {"this_property": ["r²SCAN relaxation in a fixed cell for the elastic constants, 7 runs (28 atoms, 60 k-points): from 18 s (1 step) to 54 s (7 steps) on 16 vCPUs, summing to 4.9 min."]}}